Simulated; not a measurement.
{"formula": "BaSr2Te3", "space_group": "Immm", "property": "electronic permittivity and Born charges", "method": {"name": "HSE06 perturbation theory, with the ions held, on the structure from r²SCAN+rVV10", "program": "dft", "known_error": "In our tests of HSE06 on 19 crystals without moments, the electronic permittivity was typically 2% from the measured one, and at worst 35% too low."}, "notes": ["The indices and the reflectance, at normal incidence, hold well below the gap and above the vibrations, and the polarisability is by Clausius and Mossotti's relation. A single permittivity is a mean over directions, and the single index and the reflectance follow from the mean electronic permittivity. The principal indices are listed lowest first, and the birefringence is their spread.", "Tensors have x along a and y in the plane of a and b, and a Born tensor is that of the atom at its site's listed position, with a row for each direction of the field. An element's sites are numbered in the structure's order.", "The structure's stability wasn't tested in HSE06.", "The values leave out spin–orbit coupling.", "The remaining notes are on the crystal's structure and ground state.", "The gap in r²SCAN+rVV10 is typically 20 to 30% too narrow, by our tests.", "With spin–orbit coupling a gap in r²SCAN+rVV10 is usually too narrow, so it needn't be nearer the real one than the gap without."], "caution": "Some of these results are doubtful; see the notes after them.", "values": {"electronic_permittivity": 5.29, "refractive_index": 2.3, "principal_refractive_indices": [2.298, 2.301, 2.301], "birefringence": 0.003, "reflectance_below_the_gap": 0.155, "electronic_polarisability_Å3_per_formula_unit": 33.0, "electronic_permittivity_tensor": [[5.28, 0, 0], [0, 5.29, 0], [0, 0, 5.29]], "born_charges_e": [{"site": "Ba", "mean": 2.52, "tensor": [[2.45, 0, 0], [0, 2.52, 0], [0, 0, 2.58]]}, {"site": "Sr", "mean": 2.38, "tensor": [[2.41, 0, 0], [0, 2.37, 0], [0, 0, 2.36]]}, {"site": "Te1", "mean": -2.43, "tensor": [[-2.42, 0, 0], [0, -2.48, 0], [0, 0, -2.39]]}, {"site": "Te2", "mean": -2.42, "tensor": [[-2.42, 0, 0], [0, -2.39, 0], [0, 0, -2.45]]}]}, "structure": {"cell": {"a": 4.791, "b": 6.804, "c": 14.397}, "sites": [["Ba", "2a", 0, 0, 0], ["Sr", "4i", 0, 0, 0.3342], ["Te", "2d", 0.5, 0, 0.5], ["Te", "4j", 0.5, 0, 0.1739]], "relaxed_in": "r²SCAN+rVV10", "starting_structure": "a calculated one from the Alexandria database"}, "ground_state": {"method": "r²SCAN+rVV10", "program": "dft", "energy_above_hull_meV_per_atom": 12, "magnetic_order": "none"}, "notes_on_the_results": {"notes": ["Those differ slightly, which adds to the error of any difference between the runs, and can by itself fail a check.", "The field's k-mesh was a little too coarse. So HSE06's response is corrected by two thirds of the change that r²SCAN shows from that mesh to a converged one, since HSE06's electronic permittivity changed by about that share in our tests. Uncorrected, the mean electronic permittivity is 5.18.", "The remaining notes are on the crystal's structure and ground state.", "Another structure of this formula, one from OQMD in space group P-3m1, lies 6 meV per atom below the crystal."]}, "run_times": {"this_property": ["HSE06 single point (6 atoms, 24 k-points): 8 s on 16 vCPUs (AMD EPYC).", "HSE06 DFPT permittivity and Born charges with their ground state (6 atoms, 24 k-points): 8.7 min on 16 vCPUs (AMD EPYC).", "r²SCAN DFPT permittivity and Born charges with their ground state (6 atoms, 24 k-points): 2.3 min on 4 vCPUs (Intel Xeon).", "r²SCAN DFPT permittivity and Born charges with their ground state (6 atoms, 64 k-points, further k-points of its own for the field's response): 18 s on 16 vCPUs (AMD EPYC).", "Together these used 2.6 vCPU-hours."]}}